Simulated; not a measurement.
{"material": "amorphous SiO₂/largely crystalline HfO₂ with an oxide layer of 75% La and 25% Tc", "family": "dipole layers between amorphous silica and largely crystalline hafnia", "design": {"dopant": "La", "codopant": "Tc", "share": 25}, "added_cations_1e14_per_cm2": {"La": 5.44, "Tc": 1.81}, "method": "Learned potentials made this structure. NEP89 quenched the two films, and PET-MAD relaxed them, and then, with every mass set to 25 u, melted the middle of the stack at 5000 K, held it at 3200 K for 4.5 ps, cooled it to 1400 K in 9 ps and then to 100 K, and relaxed it. r²SCAN at 500 eV (PAW, Γ point, dipole correction) then relaxed it for up to 12 steps, towards 0.12 eV/Å. Atoms tagged 0 stayed where the potentials put them, and those tagged 2 moved as one body. The undoped stacks' and crystalline oxides' values were calculated beforehand in the DFT code, with the same PAW files. A threshold shift is the vacuum step of a blank, which is the same stack with a layer of HfO₂, less this stack's. In trials with Tc alone, no chain of bonds joined the silica to the hafnia in 8 of 11 cells. The shift of such a cell is that of two separate faces with the oxide between them, and not of a bonded gate stack.", "check_against_measurements": "This method missed its check: for six elements, differences between mean shifts were 0.32 V off, where 0.25 was allowed and predicting no change gives 0.44. That supports a large change's direction, and not its size. The other quantities are unchecked. No measured shift was compared for Tc.", "limits": "There is no silicon channel, gate metal or fixed charge, and the layer was put at the interface by hand. The potentials have no explicit long-range electrostatics. PET-MAD's energies favour large dipoles more than r²SCAN's do, so it probably exaggerates differences between layers. The slab's free faces can set its gap. The melt's height is fixed by an assumed volume for each oxide, which the added thickness mostly repeats.", "note": "This is one small glass. Its step scatters from glass to glass by 0.6 to 1.2 V, depending on the layer, so only the mean of many is a prediction. A state's shares are as the DFT code divides it among the atoms, and another division would give other shares.", "zero_of_the_shifts": "The blank only adds HfO₂ to HfO₂, which should shift nothing, yet its vacuum step lies 0.26 ± 0.05 V from that of the stack with no layer, for an unknown cause. So the zero of these shifts is unsure by about that much, and those from the blank were mostly more negative than the measured ones.", "threshold_shift_of_all_cells_V": {"mean": -0.511, "standard_error": 0.071, "cells": 113, "mean_from_the_stack_with_no_layer": -0.247}, "r2SCAN": {"vacuum_step_hafnia_less_silica_eV": -2.468, "slab_gap_eV": 0.956, "highest_filled_state_shares": {"O": 0.94, "Si": 0.04, "Hf": 0.0, "La": 0.02, "Tc": 0.0}, "lowest_empty_state_shares": {"O": 0.49, "Si": 0.01, "Hf": 0.0, "La": 0.0, "Tc": 0.49}, "threshold_shift_V": 1.178, "largest_force_left_eV_per_angstrom": 2.237, "dopants": {"La": {"effective_coordination_number": 5.49, "oxygen_bond_angstrom": 2.393, "share_of_its_oxygens_on_Si": 0.31, "share_of_its_oxygens_on_Hf": 0.55}, "Tc": {"effective_coordination_number": 4.32, "oxygen_bond_angstrom": 1.754, "share_of_its_oxygens_on_Si": 0.3, "share_of_its_oxygens_on_Hf": 0.2}}, "Si_O_Si_bridges": 40, "oxygens_on_one_Si": 16, "O_O_bonds": 0}, "structure_from_the_learned_potentials": {"cell_angstrom": [10.5, 10.5, 30.0], "elements": "O Si O Si O O O Si Si Si Si O O O O O O O Si O O O O O O O O Si Si O O O Si Si Si Si O O O O O Si O Si Si O O Si O O O Si Si Si O O Si O O O O O O O O O O Si Si O O Si O O O Hf Hf O O O O Hf Hf O O Hf O O O Hf Hf O Hf O O O O O O Hf Hf Hf O Hf Hf O O O O O O O O O Hf Hf Hf O O O O Hf Hf O O O Hf O O Hf O Hf Hf O Hf O O O O Hf O O O O La O La O O O O O O Tc O O La O O O La O La La O O Tc O", "tags": "000111001000100001110011001000101100001100001110000111111100111110111110122111221122221221111121112222111211111111122221222222111121212122122222111111111111111111111111", "positions_angstrom": [[5.39, 8.342, 5.81], [2.246, 3.444, 5.894], [2.34, 6.485, 7.878], [5.914, 8.214, 12.252], [6.37, 5.355, 10.639], [9.032, 9.154, 15.144], [1.194, 2.421, 5.176], [0.856, 8.887, 6.392], [7.698, 4.599, 10.078], [4.861, 2.137, 6.508], [2.404, 6.354, 6.249], [0.125, 1.775, 7.501], [9.641, 9.623, 10.336], [1.341, 10.381, 5.955], [5.27, 7.155, 8.126], [6.27, 3.005, 6.52], [5.158, 4.375, 8.369], [3.032, 3.901, 9.692], [2.065, 1.404, 11.115], [5.614, 6.676, 12.734], [3.773, 2.955, 5.601], [7.704, 4.504, 8.404], [9.097, 10.476, 12.814], [3.863, 5.048, 11.855], [3.962, 6.274, 5.88], [1.108, 8.76, 7.99], [2.506, 7.9, 10.081], [6.443, 4.4, 7.373], [5.823, 9.786, 6.424], [7.312, 9.922, 5.835], [7.233, 0.159, 10.278], [1.628, 7.661, 5.654], [5.479, 5.204, 12.0], [0.008, 2.096, 17.802], [0.986, 2.712, 8.481], [5.941, 8.342, 8.981], [6.418, 5.698, 6.381], [5.719, 9.681, 8.052], [4.885, 9.289, 12.836], [0.413, 8.542, 12.41], [4.353, 1.982, 8.06], [0.433, 1.247, 5.998], [5.031, 0.62, 5.95], [8.786, 10.09, 6.387], [10.223, 9.841, 11.827], [5.532, 8.32, 10.602], [0.157, 0.812, 16.879], [1.553, 7.498, 8.891], [9.752, 8.802, 6.124], [9.444, 0.815, 5.536], [1.853, 4.984, 5.559], [2.616, 4.231, 11.216], [0.071, 5.248, 10.048], [8.181, 9.656, 13.865], [3.404, 0.518, 11.18], [2.298, 2.806, 11.94], [6.795, 1.514, 15.35], [5.192, 2.734, 10.463], [0.121, 3.906, 9.128], [8.699, 10.322, 8.003], [7.577, 8.287, 9.128], [6.132, 4.116, 13.033], [4.335, 6.957, 16.25], [0.245, 6.654, 9.318], [1.542, 1.718, 9.624], [2.088, 3.343, 7.493], [1.236, 5.101, 11.201], [8.283, 9.754, 9.455], [4.408, 3.197, 9.157], [9.042, 5.353, 10.564], [7.38, 8.574, 12.908], [5.295, 6.881, 6.524], [3.365, 3.636, 20.021], [7.681, 0.531, 24.82], [7.353, 9.281, 23.006], [2.228, 0.262, 19.646], [4.687, 2.19, 20.7], [1.647, 8.521, 16.932], [10.122, 0.536, 24.769], [4.824, 9.287, 22.81], [8.77, 7.57, 20.453], [9.865, 5.677, 20.572], [0.991, 4.031, 23.295], [2.43, 4.03, 24.822], [4.871, 7.536, 24.768], [8.827, 5.781, 24.395], [1.612, 5.812, 16.395], [7.681, 4.031, 24.824], [2.104, 2.281, 23.007], [7.498, 0.54, 18.933], [4.986, 2.332, 17.389], [8.6, 5.401, 18.85], [10.013, 2.321, 20.713], [6.049, 0.576, 21.181], [2.431, 0.53, 24.821], [3.613, 3.735, 17.155], [6.012, 5.76, 19.113], [0.791, 0.536, 21.198], [7.353, 2.282, 23.008], [3.576, 5.78, 24.396], [3.576, 9.28, 24.395], [6.241, 4.032, 23.296], [3.509, 5.128, 14.571], [1.529, 7.563, 18.687], [9.881, 9.201, 20.718], [2.103, 9.281, 23.007], [0.66, 4.007, 21.165], [5.769, 7.695, 21.161], [0.629, 5.597, 18.992], [5.885, 3.931, 21.122], [1.042, 2.052, 19.13], [9.076, 2.238, 18.619], [8.652, 3.86, 20.781], [3.484, 0.55, 21.138], [2.208, 4.227, 18.473], [0.99, 0.531, 23.296], [8.827, 2.282, 24.397], [10.122, 4.036, 24.765], [10.076, 2.288, 22.811], [6.445, 3.791, 17.351], [7.682, 7.531, 24.821], [0.991, 7.531, 23.293], [8.826, 9.281, 24.396], [2.431, 7.53, 24.819], [10.075, 9.29, 22.81], [10.074, 5.79, 22.81], [4.915, 9.422, 20.663], [0.78, 7.478, 21.0], [6.143, 2.203, 19.207], [7.085, 4.133, 19.355], [2.103, 5.78, 23.007], [10.22, 9.322, 16.811], [6.24, 7.531, 23.295], [8.648, 9.669, 18.085], [6.24, 0.53, 23.295], [7.545, 6.278, 16.3], [7.354, 5.78, 23.009], [10.122, 7.536, 24.766], [3.778, 1.241, 18.666], [3.576, 2.28, 24.397], [4.826, 2.287, 22.813], [4.871, 4.035, 24.768], [4.872, 0.533, 24.767], [4.824, 5.79, 22.812], [5.966, 4.992, 15.473], [7.685, 2.819, 14.771], [5.699, 0.939, 11.641], [8.78, 0.472, 20.548], [5.263, 2.077, 15.367], [2.987, 6.114, 18.688], [3.153, 8.849, 19.666], [8.69, 5.057, 13.514], [6.145, 9.558, 19.044], [8.233, 3.518, 13.014], [9.965, 7.483, 17.663], [0.951, 0.453, 11.816], [9.637, 5.429, 16.76], [2.384, 7.569, 14.256], [7.046, 0.298, 14.296], [6.953, 1.094, 16.909], [4.318, 5.882, 20.572], [9.624, 2.591, 12.923], [7.405, 7.526, 18.426], [2.65, 8.825, 12.031], [0.629, 9.473, 19.13], [7.826, 3.286, 11.157], [2.904, 6.471, 15.434], [0.526, 3.489, 17.173]]}, "structure_after_r2SCAN": {"cell_angstrom": [10.5, 10.5, 30.0], "elements": "O Si O Si O O O Si Si Si Si O O O O O O O Si O O O O O O O O Si Si O O O Si Si Si Si O O O O O Si O Si Si O O Si O O O Si Si Si O O Si O O O O O O O O O O Si Si O O Si O O O Hf Hf O O O O Hf Hf O O Hf O O O Hf Hf O Hf O O O O O O Hf Hf Hf O Hf Hf O O O O O O O O O Hf Hf Hf O O O O Hf Hf O O O Hf O O Hf O Hf Hf O Hf O O O O Hf O O O O La O La O O O O O O Tc O O La O O O La O La La O O Tc O", "tags": "000111001000100001110011001000101100001100001110000111111100111110111110122111221122221221111121112222111211111111122221222222111121212122122222111111111111111111111111", "positions_angstrom": [[5.39, 8.342, 5.81], [2.246, 3.444, 5.894], [2.34, 6.485, 7.878], [5.821, 8.203, 12.154], [6.337, 5.423, 10.589], [8.761, 9.204, 14.939], [1.194, 2.421, 5.176], [0.856, 8.887, 6.392], [7.655, 4.637, 10.048], [4.861, 2.137, 6.508], [2.404, 6.354, 6.249], [0.125, 1.775, 7.501], [9.656, 9.534, 10.302], [1.341, 10.381, 5.955], [5.27, 7.155, 8.126], [6.27, 3.005, 6.52], [5.158, 4.375, 8.369], [3.021, 3.917, 9.697], [2.033, 1.345, 11.09], [5.492, 6.696, 12.679], [3.773, 2.955, 5.601], [7.704, 4.504, 8.404], [8.991, 10.574, 12.679], [3.834, 4.952, 11.932], [3.962, 6.274, 5.88], [1.108, 8.76, 7.99], [2.513, 7.874, 10.08], [6.443, 4.4, 7.373], [5.823, 9.786, 6.424], [7.312, 9.922, 5.835], [7.252, 0.117, 10.261], [1.628, 7.661, 5.654], [5.436, 5.22, 11.938], [-0.653, 2.778, 17.042], [0.986, 2.712, 8.481], [5.941, 8.342, 8.981], [6.418, 5.698, 6.381], [5.719, 9.681, 8.052], [4.839, 9.258, 12.814], [0.279, 8.545, 12.532], [4.353, 1.982, 8.06], [0.433, 1.247, 5.998], [5.031, 0.62, 5.95], [8.786, 10.09, 6.387], [10.172, 9.838, 11.807], [5.453, 8.327, 10.548], [-0.608, 1.446, 16.17], [1.553, 7.498, 8.891], [9.752, 8.802, 6.124], [9.444, 0.815, 5.536], [1.853, 4.984, 5.559], [2.586, 4.175, 11.226], [0.07, 5.232, 10.061], [8.005, 9.678, 13.593], [3.351, 0.432, 11.127], [2.274, 2.741, 11.923], [6.441, 1.52, 14.885], [5.17, 2.78, 10.46], [0.121, 3.906, 9.128], [8.699, 10.322, 8.003], [7.569, 8.247, 9.139], [6.187, 4.283, 13.006], [3.8, 8.287, 16.172], [0.249, 6.644, 9.35], [1.542, 1.708, 9.608], [2.088, 3.343, 7.493], [1.211, 5.054, 11.228], [8.292, 9.712, 9.438], [4.385, 3.208, 9.143], [9.026, 5.291, 10.599], [7.34, 8.517, 12.667], [5.295, 6.881, 6.524], [2.854, 4.064, 19.199], [7.202, 1.076, 24.051], [6.874, 9.826, 22.238], [1.745, 0.817, 18.78], [4.211, 2.795, 19.974], [1.266, 9.322, 16.469], [9.643, 1.08, 24.0], [4.346, 9.832, 22.041], [8.308, 8.091, 19.888], [9.337, 6.17, 19.838], [0.512, 4.575, 22.526], [1.951, 4.574, 24.053], [4.393, 8.08, 24.0], [8.348, 6.326, 23.626], [1.114, 7.036, 15.812], [7.202, 4.575, 24.055], [1.625, 2.825, 22.239], [6.87, 1.094, 18.494], [4.445, 2.774, 16.501], [8.095, 5.963, 18.092], [9.526, 2.883, 19.977], [5.586, 1.129, 20.37], [1.952, 1.074, 24.052], [3.162, 4.298, 16.307], [5.437, 6.155, 18.117], [0.322, 1.122, 20.419], [6.874, 2.827, 22.239], [3.097, 6.325, 23.628], [3.098, 9.824, 23.626], [5.762, 4.577, 22.528], [2.902, 7.212, 14.006], [1.037, 7.971, 18.171], [9.316, 9.848, 19.946], [1.624, 9.826, 22.238], [0.171, 4.544, 20.435], [5.284, 8.194, 20.333], [0.162, 6.015, 18.304], [5.418, 4.481, 20.313], [0.459, 2.649, 18.306], [8.451, 2.892, 17.944], [8.136, 4.424, 20.047], [3.032, 1.144, 20.234], [1.691, 4.696, 17.682], [0.511, 1.076, 22.527], [8.348, 2.826, 23.628], [9.643, 4.581, 23.997], [9.597, 2.833, 22.042], [5.978, 4.192, 16.442], [7.203, 8.075, 24.052], [0.512, 8.076, 22.524], [8.348, 9.825, 23.627], [1.952, 8.074, 24.051], [9.596, 9.835, 22.041], [9.596, 6.334, 22.041], [4.353, 9.931, 19.917], [0.358, 8.001, 20.199], [5.505, 2.731, 18.386], [6.656, 4.611, 18.434], [1.624, 6.324, 22.238], [9.775, 9.948, 16.537], [5.762, 8.076, 22.527], [8.238, 10.176, 17.933], [5.761, 1.075, 22.526], [6.943, 7.039, 15.774], [6.875, 6.325, 22.24], [9.643, 8.081, 23.997], [3.092, 1.682, 17.552], [3.097, 2.825, 23.628], [4.347, 2.831, 22.044], [4.392, 4.58, 23.999], [4.393, 1.077, 23.999], [4.346, 6.334, 22.043], [5.069, 6.046, 15.335], [7.598, 2.624, 14.319], [5.59, 0.864, 11.519], [8.256, 1.132, 20.031], [4.942, 2.068, 14.657], [2.503, 6.534, 18.005], [2.649, 9.362, 18.974], [8.626, 5.144, 13.603], [5.564, 10.087, 18.342], [8.176, 3.649, 12.934], [9.577, 8.056, 17.268], [0.907, 0.414, 11.781], [9.206, 6.286, 15.895], [2.26, 9.626, 14.249], [6.789, 0.233, 13.963], [6.584, 1.328, 16.44], [3.887, 6.338, 19.786], [9.67, 2.917, 12.73], [6.872, 8.079, 17.934], [2.574, 8.731, 12.069], [0.156, 10.057, 18.442], [7.69, 3.313, 11.151], [2.354, 8.298, 15.265], [-0.117, 4.148, 16.378]]}, "run_times": ["melt and quench of 2 cells with the learned potential PET-MAD, 64 runs (168 atoms): 2,134 to 11,784 s each on 4 vCPUs (AMD EPYC, Intel Xeon).", "r²SCAN relaxation, 128 runs (168 atoms): 155 to 1,141 s each on 16 vCPUs (AMD EPYC, Intel Xeon).", "HSE06 single point, 4 runs (168 atoms): 984 to 2,833 s each on 16 vCPUs (AMD EPYC, Intel Xeon)."]}